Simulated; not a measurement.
{"material": "amorphous Si₉₅B₅ oxynitride with 5% N", "nominal_atomic_percent": {"B": 1.71, "N": 3.29, "O": 62.54, "Si": 32.46}, "how_its_cells_were_made": "The learned potential PET-MAD-S 1.6 cooled 6 melts of about 101 atoms (starting temperature 4300 to 4500 K) at 120 K/ps, with its pressure corrected to DFT's, to 45% of their starting temperature, and then to 300 K in a few ps. VASP, in r²SCAN+rVV10 without spin, then relaxed each glass's atoms and volume at 0 K. Springs kept the hot anions from pairing. So fast a quench leaves more disorder than a real glass has, and the composition may really crystallise or unmix.", "cells": 6, "density": {"method": "The volume that VASP's r²SCAN+rVV10 gave after the learned potential's quench.", "known_error": "It was 4% from the measured density (root mean square) in 45 oxide glasses and dense films.", "caution": "Some of these results are doubtful; see the notes after them.", "g_per_cm3": 2.27, "notes_on_the_results": {"caution": ["In cell 2, 9.7% of the volume lies over 2.2 Å from any atom, where another cell of this glass has 3%. Such holes can put the density, the conductivity and the dielectric constants far under a dense film's."]}}, "thermal_conductivity": {"method": "Calculated by the harmonic theory of Allen and Feldman, in r²SCAN+rVV10 without spin, by our plane-wave PAW DFT code. That relaxed each cell's atoms again at its volume, to 0.003 eV/Å, and found its force constants by perturbation theory, at 500 eV and Γ. They were interpolated to 4×4×4 wavevectors, with the long-ranged forces of the Born charges. A mode's diffusivity sums its couplings to the others by the heat flux, and we gave that sum's delta function a Gaussian's standard deviation of 1.5 to 1.6 meV, which is four spacings of the lower half of the modes. The modes have Bose–Einstein statistics, and the structure is frozen at every temperature. Anharmonicity, the long free paths of sound waves, any electrons' heat and a film's interfaces are left out.", "known_error": "It usually reads low, and it failed its check on films. For about 55 bulk oxide glasses at room temperature, it gave a median 0.8 of the measured value, and 0.65 to 1.1 for eight in ten. About a quarter of those were measured as diffusivities, which we multiplied by our own heat capacities. For 19 oxide and nitride films the median was 0.8 too, but that range was 0.5 to 1.6, and it predicted the changes between one laboratory's films no better than assuming none. In–Zn and In–Ga–Zn oxides read 0.45 to 0.75, and no oxide of Hf or Zr could be checked. Other temperatures are nearly unchecked, and the cold values can be much lower still, as Si₃N₄'s was at 100 K.", "numerical_tests": "In tests on three to fourteen oxide cells each, other k-points, a higher cutoff or HSE06 moved the value at 300 K by under 2%. Twice the atoms moved Al₂O₃'s by 2%, and SiO₂'s by −1 ± 8%. VASP's force constants, with our own sum, agreed within 3% in two cells.", "at_300_k_w_per_m_k": 0.95, "its_standard_error_over_the_cells": 0.03, "by_cell_at_300_k_w_per_m_k": {"1": 1.05, "2": 0.857, "3": 0.904, "4": 1.0, "5": 0.918, "6": 0.969}, "thermal_diffusivity_at_300_k_mm2_per_s": 0.571, "by_temperature_w_per_m_k": {"100 K": 0.463, "150 K": 0.65, "200 K": 0.782, "250 K": 0.878, "300 K": 0.95, "400 K": 1.05, "500 K": 1.11, "600 K": 1.15}}, "minimum_thermal_conductivity": {"method": "Cahill and Pohl's formula, for comparison, with the speeds of sound from Voigt's averages of VASP's r²SCAN+rVV10 elastic constants. For those a learned potential proposed how the ions follow a strain.", "known_error": "For about 75 oxides and nitrides, the value at 300 K was a median 1.0 times the measured one, and 0.7 to 1.6 for eight in ten. Such cells' Young's moduli average about a fifth under the measured ones, so the speeds are probably a tenth low.", "longitudinal_and_transverse_speeds_km_per_s": [6.2, 3.65], "at_300_k_w_per_m_k": 1.1, "at_high_temperature_w_per_m_k": 1.3}, "thermodynamics": {"method": "Our harmonic sums over the same r²SCAN+rVV10 modes of our DFT code, at constant volume.", "known_error": "They weren't checked against measurements. They leave out anharmonicity, expansion, the glass transition and the configurational entropy.", "heat_capacity_j_per_g_k": {"100 K": 0.253, "150 K": 0.403, "200 K": 0.531, "250 K": 0.641, "300 K": 0.734, "400 K": 0.877, "500 K": 0.976, "600 K": 1.04}, "vibrational_entropy_at_300_k_j_per_k_and_mole_of_atoms": 13.5, "zero_point_energy_mev_per_atom": 107.0}, "vibrations": {"method": "Our sums over the same harmonic r²SCAN+rVV10 modes and Allen–Feldman diffusivities of our DFT code, with the cells pooled. A participation ratio is 1 where all atoms share a mode's energy equally.", "known_error": "They weren't checked against measurements. In four cells of various glasses, VASP's wavenumbers agreed within about 5 cm⁻¹ (root mean square). So small a cell describes the lowest band poorly, and overstates a localised mode's participation ratio.", "columns": ["per cent of the modes", "their mean diffusivity in mm²/s", "per cent of the conductivity at 300 K", "their mean participation ratio at Γ", "per cent of the infrared intensity at Γ, by the Born charges of every cell"], "by_wavenumber_per_cm": {"0 to 100": [5.5, 1.055, 17.2, 0.48, 0.0], "100 to 200": [10.9, 0.855, 26.9, 0.51, 0.1], "200 to 300": [11.4, 0.674, 20.5, 0.49, 0.6], "300 to 400": [13.3, 0.503, 16.1, 0.5, 3.4], "400 to 500": [11.7, 0.348, 8.6, 0.46, 10.0], "500 to 600": [5.1, 0.3, 2.7, 0.39, 2.6], "600 to 700": [5.4, 0.363, 2.8, 0.32, 3.0], "700 to 800": [6.5, 0.332, 2.4, 0.32, 3.8], "800 to 900": [7.6, 0.171, 1.2, 0.23, 7.5], "900 to 1000": [3.5, 0.07, 0.2, 0.09, 11.7], "1000 to 1100": [8.2, 0.165, 0.7, 0.2, 37.5], "1100 to 1200": [7.0, 0.256, 0.7, 0.22, 12.2], "1200 to 1300": [2.7, 0.208, 0.2, 0.11, 3.4], "1300 to 1400": [0.8, 0.071, 0.0, 0.03, 2.6], "1400 to 1500": [0.3, 0.052, 0.0, 0.02, 1.2], "1500 to 1600": [0.1, 0.055, 0.0, 0.02, 0.2]}}, "dielectric_response": {"method": "Perturbation theory in r²SCAN+rVV10 by our DFT code, on a shifted 2×2×2 mesh, with the ions' part from the harmonic modes at Γ. One soft mode can dominate that part in a cell, so these are medians over every cell.", "known_error": "These weren't themselves checked against measurements. In 356 oxide cells both constants were a median 2% above those of a method in VASP, whose static constant erred by about 25% against measured oxides. That one was 1.6 to 1.8 times too high for five of nine films with much La or Zr, and only 0.4 to 0.6 of the four highest measured constants, those of Nb₂O₅, SrTa₂O₆, LaLuO₃ and a bismuth borate.", "electronic_dielectric_constant": 2.22, "static_dielectric_constant": 3.92, "mean_born_charges_e": {"B": 2.21, "N": -1.85, "O": -1.61, "Si": 3.18}}, "run_times": ["r²SCAN+rVV10 relaxation, perturbation theory with a field and Allen–Feldman sums in our DFT code, 6 runs (100 to 102 atoms): 360 to 826 s each on 16 vCPUs (AMD EPYC)."]}